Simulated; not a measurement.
{"title": "Diffusion of Ca through Ru, by vacancies", "series": ["Ca in elemental metals, on the host's site", "Guests in Ru, on the host's site"], "method": "Plane-wave PAW DFT in our DFT code, in a neutral periodic cell of the ideal crystal, of fixed size, at 0 K, with no zero-point energy or spin–orbit coupling. The learned potential PET-OMat-S 1.0 proposed starting structures, and gives none of the values. r²SCAN relaxed them with quicker settings: a 3×3×2 k-mesh, a smearing of 0.2 eV, coarser grids, larger cores for a host's late metals, and plane waves that fade out around 390 eV. r²SCAN's energies are single points at those structures, on a 6×6×5 mesh (interpolated from a coarser one) with that cutoff at 450 eV and a search for lower electronic and magnetic states, and are extrapolated from a smearing of 0.1 eV to none. PBEsol, RPBE and optB86b-vdW gave single points on the coarse mesh, with spin only where r²SCAN has moments and with those structures stretched to each one's own lattice, and take r²SCAN's correction for the mesh.", "search": "The potential found 7 forms and tried 36 paths between them. r²SCAN then made 8 relaxations, screened the saddles that could matter by single points, and made 7 climbing-image elastic bands, from bent starts. No saddle's vibrations were calculated. The search allows one vacancy, within 4.8 Å of the guest, and at most one host atom on a wrong site, so it leaves out clusters of vacancies. This is diffusion through the perfect lattice, while in a real film grain boundaries are often much faster.", "definitions": "The migration barrier is the highest saddle of the lowest path found on which the guest can travel without end, over the defect's lowest form. The pair has to travel as a whole, so the vacancy must also get round the guest, or leave it and come back. A binding energy is positive where the two attract. The activation energies are the highest saddle over the lone guest on its site, with and without the cost of making the vacancy, and hold at low temperature while few guests are paired. But where a vacancy costs less than the binding energy, most guests on these sites are paired in equilibrium, so the one with equilibrium vacancies counts from the pair, and equals the migration barrier. Clusters aren't allowed for. A guest that prefers another sort of site has to pay that difference too. A removed host atom joins the host. A relaxation volume is by how much the defect would swell the crystal at a fixed shape (which the bulk modulus also assumes), and directions are on the conventional cell's three axes.", "known_errors": "Against measurements, the main method's activation energies were 7% off on average (0.23 eV, and at worst 32% too low, for Pt in Pt) for self-diffusion in 9 metals, and 6% off on average (0.22 eV, and at worst 17% too high, for Al in Zr) for 14 solutes in Ni, W, Ti and Zr. Differences between guests in one host were off by 0.28 eV, which is 74% of their mean size, and 10 of the 11 over 0.3 eV had the right sign. That misses our mark for the differences. The barrier wasn't checked apart from the other terms. In tests, a final mesh 1.6 times as dense moved 9 barriers by 0.01 eV on average (0.4% of their size, and 0.03 eV at most), and 21 vacancies' formation energies by 0.03 eV on average (1.4% of their size, and 0.13 eV at most). Cells of twice the size moved 14 barriers by 0.09 eV on average (3.0% of their size, and 0.39 eV at most), and 12 vacancies' formation energies by 0.07 eV on average (2.3% of their size, and 0.29 eV at most). VASP in our DFT code's place moved 7 barriers by 0.01 eV on average (0.3% of their size, and 0.02 eV at most), and 4 vacancies' formation energies by 0.01 eV on average (0.3% of their size, and 0.02 eV at most). The search can miss a lower path or form. Of 53 routes that a test searched again, twice as hard and with other potentials, 4 ended with a saddle or a resting form over 0.1 eV lower, and 2 with one that much higher, by up to 23% of the barrier. Binding energies are less sure in proportion. The denser mesh moved 7 of them by 0.03 eV on average (9% of their size, and 0.06 eV at most), and the larger cells moved 10 by 0.04 eV (10%, and 0.14 eV at most).", "host": {"name": "Ru", "structure": "hexagonal close-packed", "space_group": "P6_3/mmc (194)", "r²SCAN lattice constants, Å": [2.704, 2.704, 4.263], "r²SCAN bulk modulus, GPa": 338, "supercell": "96 sites, at least 10.82 Å from their images"}, "values": {"migration barrier, eV": {"r²SCAN": 2.32, "PBEsol": 2.4, "RPBE": 2.13, "optB86b-vdW": 2.27}, "vacancy's formation energy, eV": {"r²SCAN": 2.82, "PBEsol": 3.04, "RPBE": 2.65, "optB86b-vdW": 2.93}, "activation energy with equilibrium vacancies, eV": {"r²SCAN": 4.28, "PBEsol": 4.56, "RPBE": 3.94, "optB86b-vdW": 4.36}, "binding energy of the lowest pair, eV": {"r²SCAN": 0.86, "PBEsol": 0.88, "RPBE": 0.84, "optB86b-vdW": 0.84}, "activation energy at a fixed concentration of vacancies, eV": {"r²SCAN": 1.46, "PBEsol": 1.52, "RPBE": 1.29, "optB86b-vdW": 1.43}, "r²SCAN binding energy of a pair 4.68 Å apart, partly with the quicker settings, eV": 0.05, "directions": "That barrier is for travel in all three dimensions.", "agreement": "r²SCAN, PBEsol, RPBE and optB86b-vdW put the migration barrier from 2.13 to 2.40 eV, a spread of 12% of r²SCAN's value."}, "rates": {"about": "Each is log₁₀ of a rate in s⁻¹, as ν exp(−E/kT) with that functional's energy. ν is 4 THz, the frequency in a sine-shaped well of the limiting hop's r²SCAN height, length and mass. That leaves out the entropy and the number of equivalent hops, which can add two or more decades, and an error of 0.1 eV is 0.75 decades at 400 °C.", "one pair's passages over the highest saddle": {"100 °C": {"r²SCAN": -18.7, "PBEsol": -19.8, "RPBE": -16.2, "optB86b-vdW": -18.0}, "400 °C": {"r²SCAN": -4.7, "PBEsol": -5.4, "RPBE": -3.3, "optB86b-vdW": -4.4}, "800 °C": {"r²SCAN": 1.7, "PBEsol": 1.3, "RPBE": 2.6, "optB86b-vdW": 2.0}}, "one guest atom's, with equilibrium vacancies": {"100 °C": {"r²SCAN": -45.2, "PBEsol": -49.0, "RPBE": -40.6, "optB86b-vdW": -46.3}, "400 °C": {"r²SCAN": -19.4, "PBEsol": -21.6, "RPBE": -16.9, "optB86b-vdW": -20.1}, "800 °C": {"r²SCAN": -7.5, "PBEsol": -8.8, "RPBE": -5.9, "optB86b-vdW": -7.9}}}, "the lowest form, in r²SCAN": {"form": "The guest is on a site of Ru, 0.53 Å from its centre. Empty site: Ru (2.1 Å from the guest).", "guest's nearest atoms' distances, Å": {"Ru": [2.61, 2.61, 2.63, 2.63, 2.82, 2.82, 2.9, 3.03, 3.03, 3.09, 3.09]}, "guest's Bader charge, e": 1.17, "guest's Bader volume, Å³": 10.7, "guest's moment, μB": 0.0, "relaxation volume, Å³": 3.7, "atoms around the guest (x y z from it, Å)": "Ru -1.76 -0.64 1.83; Ru -0.33 1.84 1.83; Ru 2.58 0.15 -0.49; Ru 1.16 -2.31 -0.49; Ru -1.66 -2.25 -0.43; Ru 1.12 2.56 -0.43; Ru 1.12 -0.64 -2.60; Ru -1.63 2.52 -0.43; Ru -3.00 0.15 -0.43; Ru -0.26 1.70 -2.56; Ru -1.60 -0.63 -2.56; Ru 2.41 1.71 1.69; Ru -0.27 -2.95 1.69"}, "the highest saddle, in r²SCAN": {"on a hop in which": "an atom of Ru moves 2.59 Å", "that atom's nearest atoms' distances, Å": {"Ru": [2.39, 2.44, 2.44, 2.57, 2.83, 2.83, 2.91, 2.91]}, "guest's nearest atoms' distances, Å": {"Ru": [2.65, 2.65, 2.7, 2.72, 2.74, 2.74, 2.87, 2.87, 2.9, 2.96, 3.05, 3.19]}, "guest's Bader charge, e": 1.17, "guest's Bader volume, Å³": 10.3, "guest's moment, μB": 0.0, "relaxation volume, Å³": 6.4, "atoms around the guest (x y z from it, Å)": "Ru 0.21 1.40 -2.24; Ru 0.21 1.40 2.24; Ru -2.68 -0.35 0.00; Ru 1.78 2.06 0.00; Ru -1.21 -1.08 -2.21; Ru -1.21 -1.08 2.21; Ru 1.54 -1.05 -2.19; Ru 1.54 -1.05 2.19; Ru -1.19 -2.65 0.00; Ru 2.95 -0.30 0.00; Ru 1.55 -2.63 0.00; Ru -0.33 3.18 0.00; Ru -2.46 1.28 -2.11; Ru -2.46 1.28 2.11"}, "path": {"about": "Energies here are r²SCAN's with the quicker settings, over form A, which is the lowest with the final ones. These hops can be repeated without end, and each round advances the guest by 2.34 Å along [2 1 0] on average.", "forms": {"A": {"energy, eV": 0.0, "form": "The guest is on a site of Ru, 0.53 Å from its centre. Empty site: Ru (2.1 Å from the guest)."}, "B": {"energy, eV": 0.18, "form": "The guest is on a site of Ru, 0.43 Å from its centre. Empty site: Ru (2.3 Å from the guest)."}, "C": {"energy, eV": 0.81, "form": "The guest is on a site of Ru, 0.01 Å from its centre. Empty site: Ru (4.7 Å from the guest)."}, "D": {"energy, eV": 0.81, "form": "The guest is on a site of Ru, 0.02 Å from its centre. Empty site: Ru (4.7 Å from the guest)."}}, "hops": [{"from": "B", "to": "C", "in which": "an atom of Ru moves 2.59 Å", "top, eV": 2.49}, {"from": "C", "to": "B", "in which": "an atom of Ru moves 2.59 Å", "top, eV": 2.49}, {"from": "B", "to": "D", "in which": "an atom of Ru moves 2.58 Å", "top, eV": 2.49}, {"from": "D", "to": "B", "in which": "an atom of Ru moves 2.58 Å", "top, eV": 2.49}, {"from": "B", "to": "B", "in which": "the guest moves 1.97 Å", "top, eV": null, "note": "Its top wasn't converged in DFT, but was judged to lie below the highest."}]}, "run_times": ["r²SCAN relaxation of the perfect supercell, in our DFT code (96 atoms): 94 s on 16 vCPUs (AMD EPYC).", "r²SCAN single points at the full cutoff, on the fine mesh with a search for lower electronic states, and on the coarse mesh, in our DFT code, 2 runs (95 to 96 atoms): 882 to 1,475 s each on 16 vCPUs (AMD EPYC).", "single points in PBEsol, RPBE, optB86b-vdW, in our DFT code, 2 runs (95 to 96 atoms): 179 to 190 s each on 8 vCPUs (AMD EPYC).", "relaxations of a reference crystal or molecule in each functional, in our DFT code, 4 runs (2 to 4 atoms): 6 to 19 s each on 8 vCPUs (AMD EPYC, Intel Xeon 6975P-C).", "a search for forms and paths with the learned potential PET-OMat-S 1.0, which only proposes structures (95 atoms): 168 s on 8 vCPUs (Intel Xeon).", "a stretch of the search for the lowest path, which is many r²SCAN relaxations and elastic bands, in our DFT code (95 atoms): 139 s on one H100.", "r²SCAN single points at the full cutoff, on the fine mesh with a search for lower electronic states, and on the coarse mesh, in our DFT code, 7 runs (95 to 96 atoms): 39 to 61 s each on one H100.", "single points in PBEsol, RPBE, optB86b-vdW, in our DFT code, 2 runs (95 to 96 atoms): 19 to 53 s each on one H100.", "a search for single sites' forms with the learned potential PET-OMat-S 1.0, which only proposes structures, 2 runs (95 to 96 atoms): 41 to 113 s each on 4 vCPUs (AMD EPYC).", "r²SCAN relaxations of one site, in our DFT code, 2 runs (95 to 96 atoms): 80 to 132 s each on 8 vCPUs (AMD EPYC, AMD EPYC 9755)."]}